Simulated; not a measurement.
{"formula": "C12H18BBrN3P", "space_group": "P-1", "property": "refractive index and optical absorption", "method": {"name": "r²SCAN+rVV10 by independent particles, moved to HSE06's gap, without excitons, local fields, phonons or spin–orbit coupling", "program": "dft", "known_error": "In our tests on three crystals of molecules or rare-gas atoms the refractive index was 6 to 9% too high, partly because their relaxed cells are denser than the measured ones."}, "notes": ["Local fields, which are strong in a molecule or a molecular ion, would lower the index most along its bonds, and can halve the birefringence.", "The onsets rest on HSE06's gap, which is too narrow in such crystals, and leave out excitons, which lower a real edge and so take back much of that error, or reverse it. In our two tests, that gap lay 0.3 and 0.4 eV above the measured edge of absorption.", "Coordinates of k are in the reciprocal axes of the conventional cell.", "The remaining notes are on the crystal's structure and ground state.", "In a crystal of molecules, the gap in r²SCAN+rVV10 was typically 35 to 45% narrower than by G₀W₀ in our tests."], "structure": {"cell": {"a": 7.418, "b": 10.036, "c": 11.218, "alpha": 106.42, "beta": 104.25, "gamma": 105.87}, "sites": [["C", "2i", 0.0782, 0.3701, 0.184], ["C", "2i", 0.0959, 0.906, 0.8885], ["C", "2i", 0.1104, 0.0263, 0.848], ["C", "2i", 0.1563, 0.7304, 0.5458], ["C", "2i", 0.2246, 0.4727, 0.3015], ["C", "2i", 0.2231, 0.9243, 0.0108], ["C", "2i", 0.2574, 0.1652, 0.9292], ["C", "2i", 0.292, 0.1197, 0.5969], ["C", "2i", 0.3552, 0.7426, 0.526], ["C", "2i", 0.3702, 0.0631, 0.092], ["C", "2i", 0.3877, 0.1814, 0.0493], ["C", "2i", 0.414, 0.2865, 0.6472], ["H", "2i", -0.0031, 0.3831, 0.097], ["H", "2i", 0.0067, 0.012, 0.7546], ["H", "2i", 0.0056, 0.7011, 0.2493], ["H", "2i", 0.0494, 0.6151, 0.4997], ["H", "2i", 0.0874, 0.7976, 0.5038], ["H", "2i", 0.179, 0.7687, 0.6514], ["H", "2i", 0.1435, 0.1033, 0.6034], ["H", "2i", 0.1641, 0.669, 0.1283], ["H", "2i", 0.2097, 0.8329, 0.0453], ["H", "2i", 0.2524, 0.8709, 0.2749], ["H", "2i", 0.2683, 0.2594, 0.8987], ["H", "2i", 0.272, 0.0621, 0.4934], ["H", "2i", 0.3623, 0.0664, 0.6567], ["H", "2i", 0.3438, 0.3405, 0.5879], ["H", "2i", 0.4286, 0.681, 0.5737], ["H", "2i", 0.4287, 0.3418, 0.7501], ["H", "2i", 0.4587, 0.8592, 0.5684], ["H", "2i", 0.4706, 0.0775, 0.1869], ["B", "2i", 0.1696, 0.7366, 0.2388], ["P", "2i", 0.3313, 0.6721, 0.3528], ["N", "2i", 0.0494, 0.2368, 0.1971], ["N", "2i", 0.1732, 0.2556, 0.3172], ["N", "2i", 0.2776, 0.3971, 0.3796], ["Br", "2i", 0.4024, 0.6313, 0.8443]], "relaxed_in": "r²SCAN+rVV10", "starting_structure": "a measured one from the Crystallography Open Database"}, "values": {"refractive_index_at_long_wavelengths": 1.75, "electronic_permittivity": 3.06, "refractive_index_at_589_nm": 1.79, "refractive_index_at_589_nm_by_polarisation": {"at 27° from a": 1.58, "at 40° from c": 1.79, "at 54° from b": 1.98}, "birefringence_at_long_wavelengths": 0.339, "birefringence_at_589_nm": 0.394, "abbe_number": 23, "onset_of_direct_absorption_at_1_per_μm_eV": 4.34, "onset_above_band_gap_eV": 0.02, "onset_of_direct_absorption_at_10_per_μm_eV": 4.34, "direct_absorption_at_589_nm_per_μm": 0, "efficiency_of_an_ideal_solar_cell_0.5_μm_thick_by_direct_absorption_percent": 0.0}, "ground_state": {"method": "r²SCAN+rVV10", "program": "dft", "energy_above_hull_meV_per_atom": 291, "magnetic_order": "none"}, "notes_on_the_results": {"notes": ["Every transition is moved up by 0.77 eV, which makes the least direct gap 4.34 eV, as in HSE06. That is also its band gap, to within 0.02 eV.", "The transition across r²SCAN+rVV10's least direct gap, at the zone-boundary point k = (0.5, 0, −0.5), is allowed: its Kane energy 2|p|²/m is 1.68 eV, as a mean over polarisations.", "Some polarisation reaches 1 per μm at 4.34 eV, and at 5.26 eV all of them do, a spread of 0.92 eV. The first polarisation lies at 56° from b and the last at 47° from a, 61° apart. In between, the strongest absorption falls back to 0.00 per μm, at 4.62 eV.", "Up to 11 eV, the mean ε₂, smoothed by 0.1 eV, has 5 peaks, of which the lowest in energy and the most prominent are 2.8 at 4.9 eV, 3.0 at 5.9 eV, 1.5 at 7.0 eV and 3.0 at 9.3 eV.", "The remaining notes are on the crystal's structure and ground state.", "Its volume ends 8% smaller than in the measured structure from which it began. The calculation leaves out thermal and zero-point expansion."]}, "run_times": {"this_property": ["HSE06 single point with band energies (72 atoms, 12 k-points, bands at 6 k-points): 38 s on 32 vCPUs (AMD EPYC).", "r²SCAN+rVV10 single point with independent-particle optics (72 atoms, 36 k-points, 270 bands, k·p interpolation between the k-points): 37 s on 16 vCPUs (AMD EPYC).", "r²SCAN+rVV10 single point with independent-particle optics (72 atoms, 36 k-points, 1 k-point for the optics, 109 empty bands): 35 s on 16 vCPUs (AMD EPYC).", "Together these used 39 vCPU-minutes."]}}